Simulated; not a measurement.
{"formula": "Tm5Ir3", "space_group": "P4/ncc", "property": "relaxed structure and formation energy", "method": {"name": "r²SCAN", "program": "our DFT code", "known_error": "On compounds of trivalent lanthanides with 4f in the core in our tests, it missed measured volumes by 1.5% and five formation enthalpies by 0.1 eV per atom on average. Its competing phases and elements may have used any of our builds. Put on one zero, their energies agreed within 0.13 meV per atom in nine of ten, but about one magnetic run in fifty ended in another state."}, "notes": ["A learned potential took the relaxation's first steps, and DFT finished it. No distortion of lower symmetry was looked for, except any that an order of spins or orbitals brings, so the crystal may be unstable against one.", "The values with spin–orbit coupling rest on a further run, with no atom moved. All the others leave it out. The coupling's change in the states at the Fermi level is from a coarse mesh of k-points, which in our tests left it up to 0.06 per eV per atom off.", "The hull is built from a list of measured and predicted phases of these elements, in the same method. Most of those were relaxed by a learned potential and then loosely by DFT, which in a few left the potential's cell as it was.", "The states at the Fermi level are averaged over about 0.1 eV.", "A label such as Tm1 counts that element's sites, in the structure's order.", "Tm is calculated as trivalent, with its 4f electrons held in the core, so their moment and levels are left out. Its PAW file is pslibrary's, regenerated with an added f projector that was set by agreement with VASP.", "Its values with spin–orbit coupling are our DFT code's without it, plus the changes that VASP finds in r²SCAN, since our DFT code can't add it with our PAW files that hold 4f electrons in the core."], "caution": "Some of these results are doubtful; see the notes after them.", "values": {"formation_energy_eV_per_atom": -0.965, "energy_above_hull_meV_per_atom": 0, "band_gap_eV": 0.0, "states_at_fermi_level_per_eV_per_atom": 0.56, "unenhanced_sommerfeld_coefficient_mJ_per_K2_per_mol_of_atoms": 1.32, "density_g_per_cm3": 13.28, "volume_Å3_per_atom": 22.22, "magnetic_order_without_4f_moments": "none", "formation_energy_with_spin_orbit_eV_per_atom": -0.974, "band_gap_with_spin_orbit_eV": 0.0, "states_at_fermi_level_with_spin_orbit_per_eV_per_atom": 0.57, "dimensions_of_bonding": 3, "is_polar": false, "nearest_neighbours_Å": {"Tm–Ir": 2.79}, "neighbours": {"Tm1": "4 Ir at 2.79 Å and 6 Tm (2 at 3.13 and 4 at 3.33 Å)", "Tm2": "5 Ir at 2.82 to 3.08 Å and 8 Tm at 3.33 to 3.65 Å", "Ir1": "8 Tm (4 at 2.86 and 4 at 2.88 Å) and 2 Ir at 3.13 Å", "Ir2": "8 Tm at 2.79 to 3.08 Å"}, "lowest_mixture_of_other_formulas": [{"formula": "Tm2Ir", "space_group": "Pnma", "share_of_atoms": 0.562, "formation_energy_eV_per_atom": -0.863, "structure_is_from": "OQMD"}, {"formula": "Tm4Ir3", "space_group": "R-3m", "share_of_atoms": 0.438, "formation_energy_eV_per_atom": -1.006, "structure_is_from": "Alexandria"}], "energy_above_that_mixture_meV_per_atom": -39}, "structure": {"origin_choice": 2, "cell": {"a": 10.653, "c": 6.265}, "sites": [["Tm", "4b", 0.75, 0.25, 0], ["Tm", "16g", 0.0416, 0.162, 0.1177], ["Ir", "4c", 0.25, 0.25, 0.3704], ["Ir", "8f", 0.0967, 0.9033, 0.25]], "relaxed_in": "r²SCAN", "before_relaxation": {"source": "a calculated one from the Materials Project", "space_group": "P4/ncc", "origin_choice": 2, "cell": {"a": 10.67, "c": 6.268}, "sites": [["Tm", "4b", 0.75, 0.25, 0], ["Tm", "16g", 0.0415, 0.1626, 0.1197], ["Ir", "4c", 0.25, 0.25, 0.3731], ["Ir", "8f", 0.0964, 0.9036, 0.25]]}}, "notes_on_the_results": {"notes": ["The formation energy is relative to hcp Tm (with weak ferromagnetic 5d moments in r²SCAN; another order or stacking of that metal may lie slightly lower) and fcc Ir.", "Learned potentials relaxed some other structures of this formula and put them higher, and DFT didn't calculate them, so one may still be lower. The nearest is in space group P6_3/mcm, and is estimated to lie about 45 meV per atom higher.", "The relaxed crystal is itself among the listed phases, one from the Materials Project, and the Materials Project or the COD lists a sample in its space group.", "Formation energies here have false steps from one lanthanide to the next. The energy above the hull mostly cancels these steps. These calculations overstate the lanthanides' contraction.", "No lower state came from starting with parallel spins.", "In r²SCAN the crystal came out without moments, but a metal with much Tm can have a lower state with weak 5d moments, as the element has. Its formation energy, and any height above the hull, would then be slightly too high."]}, "run_times": {"relaxation_and_ground_state": ["The learned potential PET-OMat, first guess at the structure, which DFT may not use (32 atoms): 8 s on 4 vCPUs (Intel Xeon).", "Our DFT code, r²SCAN single point, 2 runs (32 atoms): 26 s (54 k-points, light settings) and 1.7 min (16 k-points, spin-polarised) on 4 vCPUs (Intel Xeon).", "Our DFT code, r²SCAN single point, 3 runs (32 atoms): from 16 s to 51 s (both of those: 54 k-points, spin-polarised, light settings) on 16 vCPUs, summing to 96 s.", "Our DFT code, r²SCAN relaxation (32 atoms, 54 k-points, 4 steps): 15 s on 16 vCPUs (AMD EPYC).", "Our DFT code, r²SCAN single point with band energies (32 atoms, 72 k-points, bands at 60 k-points): 65 s on 16 vCPUs (Intel Xeon)."]}}